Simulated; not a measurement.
{"formula": "Ca2ZnSi2O7", "space_group": "P-42_1m", "property": "relaxed structure and ground state", "method": {"name": "revPBE+D3", "program": "dft", "in_general": "The crystal is relaxed with density functional theory in a plane-wave PAW code, using revPBE+D3, with spin. That is revPBE, a GGA functional, with the D3(BJ) correction for dispersion forces. DFT starts from a learned potential's guess (PET-MAD or PET-OMat) where that lies near the starting structure, and from the starting structure too where the guess goes far. A few collinear magnetic orders are tried wherever a moment survives, and the relaxation keeps the starting symmetry unless such an order lowers it. All this is at 0 K, for perfectly ordered crystals, without zero-point energy, spin–orbit coupling or a Hubbard U."}, "values": {"volume_Å3_per_atom": 12.81, "density_g_per_cm3": 3.39, "formation_energy_eV_per_atom": -2.73, "band_gap_eV": 4.31, "least_direct_gap_eV": 4.54, "magnetic_order": "none"}, "structure": {"cell": {"a": 7.834, "c": 5.011}, "sites": [["Ca", "4e", 0.1681, 0.6681, 0.497], ["Zn", "2a", 0, 0, 0], ["Si", "4e", 0.3583, 0.8583, 0.0662], ["O", "2c", 0, 0.5, 0.8156], ["O", "4e", 0.3576, 0.8576, 0.7453], ["O", "8f", 0.0825, 0.1845, 0.7756]], "relaxed_in": "revPBE+D3", "starting_structure": "a measured one from the Crystallography Open Database", "before_relaxation": {"space_group": "P-42_1m", "cell": {"a": 7.828, "c": 5.014}, "sites": [["Ca", "4e", 0.1678, 0.6678, 0.4939], ["Zn", "2a", 0, 0, 0], ["Si", "4e", 0.3607, 0.8607, 0.0606], ["O", "2c", 0, 0.5, 0.8229], ["O", "4e", 0.36, 0.86, 0.7449], ["O", "8f", 0.0818, 0.1885, 0.7847]]}}, "measured": ["Measured at an unlisted temperature: a = 7.828 Å and c = 5.014 Å (Louisnathan, Zeitschrift für Kristallographie 130, 427, 1969; COD 9008187). The relaxed volume is 0.1% larger. In the measured cell, the relaxed fractional coordinates put every atom within 0.06 Å of its measured place."], "notes_on_the_results": {"notes": ["Relaxed Ca₂ZnSi₂O₇: space group P-42_1m, 24 atoms in the primitive cell, 12.81 Å³ per atom, 3.39 g/cm³", "Neighbours: Ca has 8 O at 2.39 to 2.73 Å. Zn has 4 O at 1.94 Å [ZnO₄ tetrahedron]. Si has 4 O (1 at 1.61, 2 at 1.64 and 1 at 1.68 Å) [SiO₄ tetrahedron, angles 101 to 119°]. O1 has 2 Si at 1.68 Å (139° apart) and 2 Ca at 2.45 Å. O2 has 1 Si at 1.61 Å and 3 Ca (1 at 2.44 and 2 at 2.73 Å). O3 has 1 Si at 1.64 Å, 1 Zn at 1.94 Å (Si–O–Zn 116°) and 2 Ca at 2.39 and 2.67 Å. The shortest Ca–Si distance is 3.02 Å, Zn–Si 3.04 Å, Si–Si 3.14 Å, Ca–Ca 3.72 Å and Ca–Zn 3.83 Å.", "Formation energy: −2.730 eV per atom, from fcc Ca (space group Fm-3m), hcp Zn (space group P6_3/mmc), Si (space group Fd-3m) and O₂ molecules.", "Magnetism: no moments survive from a start with parallel spins.", "Band gap (revPBE+D3): 4.31 eV, indirect, from Z to Γ. The least direct gap is 4.54 eV, at Γ."]}, "run_times": {"this_calculation": ["The learned potential PET-MAD, first guess at the structure, which DFT may not use (24 atoms): 10 s on 4 vCPUs (Intel Xeon).", "revPBE+D3 single point, 2 runs (24 atoms): 25 s (128 k-points) and 26 s (45 k-points, spin-polarised) on 4 vCPUs (Intel Xeon).", "revPBE+D3 relaxation (24 atoms, 45 k-points, 7 steps): 27 s on 4 vCPUs (Intel Xeon).", "revPBE+D3 single point with band energies, 2 runs (24 atoms, 45 k-points): 21 s (bands at 13 k-points) and 30 s (bands at 38 k-points) on 4 vCPUs (Intel Xeon).", "s-dftd3, D3 dispersion energies at several volumes (24 atoms): 1 s on 4 vCPUs (AMD EPYC).", "Together these used 9.3 vCPU-minutes."]}}